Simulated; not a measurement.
{"formula": "K2O", "space_group": "Fm-3m", "property": "the formation energy and the cohesive energy", "method": {"name": "the RPA on formation and cohesion, starting from the crystal as relaxed in r²SCAN", "program": "VASP 6.6.1", "as_run": ["VASP calculated the energy by the RPA, with exact exchange, on r²SCAN's orbitals, for the structure that r²SCAN relaxed, and moved no atom."], "by_quantity": ["formation energy: RPA"], "in_general": "Exact exchange plus correlation in the random-phase approximation (RPA), on r²SCAN's orbitals, for the relaxed crystal, its elements and most free atoms, without vibrations. It takes metals and magnets. In our tests it missed 41 measured formation enthalpies by 0.05 eV per atom on average, and r²SCAN by 0.07. Twelve light insulators' cohesive energies were 0.1 to 0.4 eV per atom below the measurements in Goldzak et al. (2022). VASP gives the exchange and correlation energies. In a second check, our DFT code repeats them for the crystal and most elements, but no free atom. Our own scripts combine and extrapolate runs with several cutoffs, k-meshes, boxes and frozen cores.", "caveats": ["In our tests the RPA bound most nonmagnetic oxides and fluorides too weakly, usually by under 0.1 eV per atom, and at worst by about 0.2.", "The error is judged from the changes with the k-mesh and from tests against a second program. It leaves out the RPA's own error.", "The RPA's orbitals, r²SCAN's and not PBEsol's, were chosen here partly because they matched measured energies and volumes slightly better, in tests that may have included this crystal."]}, "notes": ["VASP calculated the energy by the RPA, with exact exchange, on r²SCAN's orbitals, for the structure that r²SCAN relaxed, and moved no atom.", "The error is judged from the changes with the k-mesh and from tests against a second program. It leaves out the RPA's own error. Between two forms of one formula the elements cancel, which usually leaves an error of 0.01 to 0.025 eV per atom. The calculations went as far as 125 k-points for K₂O."], "values": {"formation_energy_by_the_RPA_in_eV_per_atom": -1.2, "cohesive_energy_by_the_RPA_in_eV_per_atom": null}, "structure": {"cell": {"a": 6.363}, "sites": [["K", "8c", 0.25, 0.25, 0.25], ["O", "4a", 0, 0, 0]], "relaxed_in": "r²SCAN", "starting_structure": "a measured one from the Crystallography Open Database"}, "notes_on_the_results": {"notes": ["Formation energy by the RPA: −1.20 ± 0.03 eV per atom, from bcc K (space group Im-3m) and O₂ molecules, whose energies were found beforehand. Solid K is as r²SCAN+rVV10 relaxed it.", "r²SCAN itself gives a formation energy of −1.167 eV per atom. In our tests the RPA bound most nonmagnetic oxides and fluorides too weakly, usually by under 0.1 eV per atom, and at worst by about 0.2.", "There is no cohesive energy by the RPA, since this set-up has no energy for a free atom of K. r²SCAN itself gives a cohesive energy of 2.68 eV per atom."], "on_the_method": {"uncertainty_of_the_calculation": {"formation energy": "0.03 eV per atom"}}}, "run_times": {"this_calculation": ["Choice of k-meshes: 2 s on 4 vCPUs (AMD EPYC).", "VASP, r²SCAN ground state, 4 runs (3 atoms): from 14 s (4×4×4 k-mesh) to 29 s (864 k-points) on 16 vCPUs, summing to 77 s.", "VASP, RPA@r²SCAN total energy with its ground state (3 atoms, 3×3×3 k-mesh, 540 eV cutoff, all bands, 360 eV response cutoff): 4.2 min on 16 vCPUs (AMD EPYC).", "VASP, RPA@r²SCAN total energy at reduced cutoffs with its ground state, 3 runs (3 atoms, 400 eV cutoff, bands to 220 eV, 150 eV response cutoff): from 47 s (3×3×3 k-mesh) to 3.2 min (5×5×5 k-mesh) on 16 vCPUs, summing to 5.5 min.", "Together these used 2.9 vCPU-hours."]}}